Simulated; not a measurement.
{"formula": "KEuGeS4", "space_group": "P2_1", "property": "relaxed structure and ground state", "method": {"name": "revPBE", "program": "dft", "in_general": "The crystal is relaxed with density functional theory in a plane-wave PAW code, using revPBE, a GGA functional, with spin. DFT starts from a learned potential's guess (PET-MAD or PET-OMat) where that lies near the starting structure, and from the starting structure too where the guess goes far. A few collinear magnetic orders are tried wherever a moment survives, and the relaxation keeps the starting symmetry unless such an order lowers it. All this is at 0 K, for perfectly ordered crystals, without zero-point energy, spin–orbit coupling, a Hubbard U or long-range dispersion forces.", "caveats": ["The ground state's runs didn't search the filling of the open d or f shell, so a state of lower energy, perhaps with a gap, may have been missed."]}, "notes": ["Eu's 4f electrons are in the valence. Functionals often place such levels poorly, and we haven't tested revPBE on them."], "caution": "Some of these results are doubtful; see the notes after them.", "values": {"volume_Å3_per_atom": 29.13, "density_g_per_cm3": 3.19, "formation_energy_eV_per_atom": -1.078, "band_gap_eV": 0.0, "magnetic_order": "ferromagnetic", "net_spin_moment_μB_per_formula_unit": 6.0, "largest_atomic_spin_moment_μB": 6.41}, "structure": {"cell": {"a": 6.837, "b": 6.898, "c": 9.018, "beta": 106.49}, "sites": [["K", "2a", 0.2309, 0, 0.4317], ["Eu", "2a", 0.2692, 0.9683, 0.945], ["Ge", "2a", 0.2714, 0.517, 0.1742], ["S", "2a", 0.0699, 0.5829, 0.9362], ["S", "2a", 0.0719, 0.5197, 0.33], ["S", "2a", 0.4862, 0.2468, 0.7793], ["S", "2a", 0.463, 0.2478, 0.1965]], "relaxed_in": "revPBE", "starting_structure": "a measured one from the Crystallography Open Database", "before_relaxation": {"space_group": "P2_1", "cell": {"a": 6.51, "b": 6.649, "c": 8.603, "beta": 107.8}, "sites": [["K", "2a", 0.2329, 0, 0.4361], ["Eu", "2a", 0.2698, 0.9822, 0.9475], ["Ge", "2a", 0.2792, 0.5165, 0.1792], ["S", "2a", 0.0729, 0.5746, 0.927], ["S", "2a", 0.0792, 0.5187, 0.3411], ["S", "2a", 0.4741, 0.2554, 0.7753], ["S", "2a", 0.4843, 0.2459, 0.2084]]}}, "measured": ["Measured at 167 K: a = 6.510 Å, b = 6.649 Å, c = 8.603 Å and β = 107.80° (Evenson and Dorhout, Inorganic Chemistry, 2001; COD 4319635). The relaxed volume is 15.0% larger. In the measured cell, the relaxed fractional coordinates put every atom within 0.15 Å of its measured place."], "notes_on_the_results": {"notes": ["Relaxed KEuGeS₄: space group P2_1, 14 atoms in the primitive cell, 29.13 Å³ per atom, 3.19 g/cm³", "Neighbours: K has 8 S at 3.38 to 3.83 Å. Eu has 7 S at 2.90 to 3.06 Å. Ge has 4 S (1 at 2.22, 1 at 2.24 and 2 at 2.25 Å) [GeS₄ tetrahedron, angles 101 to 116°]. S1 has 1 Ge at 2.24 Å, 2 Eu at 2.93 and 2.98 Å and 1 K at 3.42 Å. S2 has 1 Ge at 2.22 Å, 1 Eu at 2.90 Å and 3 K (1 at 3.38, 1 at 3.53 and 1 at 3.78 Å). S3 and S4 have 1 Ge at 2.25 Å, 2 Eu at 2.94 to 3.06 Å and 2 K at 3.44 to 3.83 Å. The shortest Eu–Ge distance is 3.56 Å.", "Formation energy: −1.078 eV per atom, from bcc K (space group Im-3m), bcc Eu (space group Im-3m, antiferromagnetic in revPBE), Ge (space group Fd-3m) and orthorhombic S₈ (space group Fddd).", "Magnetism: undecided, since the lowest states are too close to rank with confidence. One has opposed spins and no net moment, and the results here are for another, which is ferromagnetic, with a net moment of 6.00 μB per formula unit (μ₀M = 0.343 T). The moments within atomic spheres, whose radii are about 0.4 of each atom's shortest bond and so grow with it, are Eu 6.41, S1 −0.09, S2 −0.06, S3 −0.08, S4 −0.09 μB.", "This is the lowest state found from 11 collinear starts. On the structure relaxed from parallel spins, rougher runs with fewer k-points give the states these energies in meV per Eu, by the share of Eu–Eu pairs that are opposed: parallel, 0; none at 4.59 Å, none at 5.34 Å and all at 8.55 Å, +1.0; 1/4 at 4.59 Å, 1/4 at 5.34 Å and 1/4 at 8.55 Å, +10.5; half at 4.59 Å, half at 5.34 Å and half at 8.55 Å, +13.2; all at 4.59 Å, none at 5.34 Å and none at 8.55 Å, +15.0. With the full k-points, and relaxed only where that promised a gain, the best other state lies 1.1 meV per Eu higher. The list leaves out further states, from +14.9 up.", "Band gap (revPBE): none, so it is a metal. The density of states at the Fermi level, averaged over about 0.1 eV, is 0.72 per eV per atom. Its spin polarisation is 100%, in favour of the majority spin. It is a half-metal: the minority spin has a gap of 2.77 eV, with the Fermi level 0.16 eV above the gap's lower edge."]}, "run_times": {"this_calculation": ["revPBE single point, 2 runs (14 atoms, spin-polarised): 31 s (24 k-points) and 90 s (80 k-points, light settings) on 4 vCPUs (Intel Xeon).", "revPBE single point, 17 runs (spin-polarised): from 14 s (14 atoms, 90 k-points, light settings) to 2.8 min (56 atoms, 24 k-points, light settings) on 16 vCPUs, summing to 13 min.", "revPBE relaxation (14 atoms, 96 k-points, spin-polarised, 8 steps): 3.3 min on 16 vCPUs (AMD EPYC).", "revPBE single point with band energies, 2 runs (14 atoms, 240 k-points, spin-polarised): 56 s (bands at 17 k-points) and 2.3 min (bands at 174 k-points) on 16 vCPUs (AMD EPYC).", "Together these used 5.3 vCPU-hours."]}}